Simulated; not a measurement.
{"formula": "LaPt2O4", "space_group": "I4_1/a", "property": "electric field gradients and quadrupole couplings", "method": {"name": "r²SCAN", "program": "dft", "known_error": "In our tests on 74 crystals, 83 quadrupole couplings of various elements lay typically 10% from the measured ones, and within 25% four times in five, though small ones can be far off."}, "notes": ["The gradients are for atoms at rest. Vzz is the tensor's principal value of largest size. A coupling is the size of eQVzz/h, for the isotope's tabulated quadrupole moment Q (Stone, IAEA, INDC(NDS)-0833, 2021).", "Spin–orbit coupling is left out, which can move the gradients at and beside Pt. In our tests it moved some heavy elements' by next to nothing, and Bi's in Bi₂Se₃ by over half."], "caution": "Some of these results are doubtful; see the notes after them.", "structure": {"origin_choice": 2, "cell": {"a": 5.948, "c": 10.41}, "sites": [["La", "4a", 0, 0.25, 0.125], ["Pt", "8d", 0, 0, 0.5], ["O", "16f", 0.153, 0.0444, 0.3281]], "relaxed_in": "r²SCAN", "starting_structure": "a guess, made by putting other elements into another crystal's structure, and relaxing or resizing it with learned potentials"}, "values": {"sites": {"La": {"Vzz_1e21_V_per_m2": 6.84, "asymmetry": 0.0, "Vzz_axis": "along c", "isotope": "139La", "quadrupole_coupling_size_MHz": 34.1, "highest_NQR_line_MHz": 7.3}, "Pt": {"Vzz_1e21_V_per_m2": null}, "O": {"Vzz_1e21_V_per_m2": -10.3, "asymmetry": 0.74, "isotope": "17O", "quadrupole_coupling_size_MHz": 6.38, "highest_NQR_line_MHz": 1.76}}}, "ground_state": {"method": "r²SCAN", "program": "dft", "energy_above_hull_meV_per_atom": 0, "magnetic_order": "none"}, "notes_on_the_results": {"notes": ["In 10²¹ V/m², Vzz comes out as +17.9 (asymmetry 0.60) at Pt. That isn't given as a value, since it's what is left of large parts that cancel, on which our codes have disagreed.", "At O, a coarser mesh of k-points may change the gradient by up to a quarter, or by 0.04 × 10²¹ V/m² where it is small."]}, "run_times": {"this_property": ["r²SCAN single point with electric field gradients, 2 runs (14 atoms): 12 s (576 k-points) and 16 s (1,024 k-points) on 16 vCPUs (AMD EPYC)."]}}